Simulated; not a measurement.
{"formula": "Li8N2Te", "space_group": "I4_1md", "property": "point defect", "of": {"defect": "interstitial Li"}, "method": {"name": "DD-RSH-CAM supercell at one k-point, with the atoms held where r²SCAN left them after a search in PBEsol, and corrected for its size", "program": "VASP 6.6.1, with our DFT code for the band gap and the permittivities, and pydefect 0.10.1 for the correction"}, "notes": ["Charges from +1 to −1 were calculated, in a supercell of 88 atoms whose images lie 10.1 Å apart. There, at one mean-value k-point, away from Γ, VASP relaxed nine defect structures with PBEsol, and then, with r²SCAN, the best at each charge that the defect held. A relaxation stops, often at its first step in the second functional, once it is predicted to gain under 4 meV more in the first or 8 meV in the second, and that gain is counted. One that runs out of steps may have up to 50 meV left. The size correction (after Kumagai and Oba) uses a static permittivity of 14.9 to 15.2 by axis.", "A charge more negative than 0 would be unusual for this defect, and isn't counted.", "Each charge's spin was chosen at a k-point that splits degenerate levels, and in PBEsol unless another came close there, so a higher one may be the true one. Only its likeliest places were calculated, so a lower one may have been missed. Only the nearest neighbours are listed, so longer bonds may be left out.", "The remaining notes are on the crystal's structure and ground state.", "The gap in r²SCAN is typically 20 to 30% too narrow, by our tests."], "caution": "Some of these results are doubtful; see the notes after them.", "values": {"host_band_gap_eV": 3.98, "stable_charges": null, "transition_levels": null}, "structure": {"cell": {"a": 7.167, "c": 10.191}, "sites": [["Li", "4a", 0, 0, 0], ["Li", "4a", 0, 0, 0.4178], ["Li", "8b", 0, 0.1542, 0.1845], ["Li", "16c", 0.1861, 0.2456, 0.5476], ["N", "8b", 0, 0.269, 0.3759], ["Te", "4a", 0, 0, 0.7296]], "relaxed_in": "r²SCAN", "starting_structure": "a calculated one from the Materials Project"}, "ground_state": {"method": "r²SCAN", "program": "our DFT code", "energy_above_hull_meV_per_atom": 0, "magnetic_order": "none"}, "notes_on_the_results": {"notes": ["VASP then ran DD-RSH-CAM on three of the defect's structures and on the perfect cell, with the atoms held. Those are the states that were stable in r²SCAN or might become so, and the hybrid hasn't tested any other charge. The valence-band top is the perfect cell's highest level, moved by r²SCAN's step from its k-point to the true top, and the gap of 4.0 eV is DD-RSH-CAM's by our DFT code. These values leave out spin–orbit coupling, which narrows the ground state's gap by 0.04 eV. DD-RSH-CAM's share of exact exchange falls from 100% at short range to 18% at long range, which is the inverse of the crystal's electronic permittivity, and is half way between at 0.4 Å.", "As the Fermi level rises through the gap, the defect's charge seems to go from +1 to −1. (+1/−1) isn't settled, and came out 3.69 eV above the valence-band top and 0.29 eV below the conduction-band bottom. It takes more than one electron at once, but there the charge 0 lies 0.01 eV higher, so near that a negative U isn't shown.", "Counting from the valence-band top, the study from r²SCAN's energies, in HSE06's gap of 3.4 eV, has (+1/0) at 3.21 eV. That puts (+1/0) 0.18 eV below HSE06's conduction-band bottom.", "At a charge of +1, it has 2 Li at 2.02 to 2.08 Å and 2 N at 2.21 to 2.24 Å, and one Li atom has moved 1.0 Å away from it. At a charge of −1, with two unpaired electrons, it has 7 Li at 2.38 to 2.89 Å and 2 Te at 2.60 Å, and 2 Li atoms have moved 0.9 to 1.2 Å off their sites.", "At a charge of −1 the defect has more electrons than its kind usually holds. The extra electrons may be trapped on the host's atoms beside it, and no run shows whether they would be lower if trapped far away."], "on_the_method": {"known_error": "This sort of defect wasn't checked systematically, but donors' levels deeper than 0.1 eV were 0.4 eV from measured ones on average, and anion vacancies' 0.2 eV."}}, "run_times": {"this_property": ["Our DFT code, r²SCAN DFPT permittivity and Born charges with their ground state (22 atoms, 75 k-points, further k-points of its own for the field's response): 12 s on 16 vCPUs (AMD EPYC).", "Our DFT code, RPA@r²SCAN dielectric matrix at one q-point with its ground state (22 atoms, 4 k-points, 1,092 empty bands, 150 eV screening cutoff): 31 s on 16 vCPUs (Intel Xeon).", "Our DFT code, DD-RSH-CAM single point (22 atoms, 75 k-points): 44 s on 16 vCPUs (AMD EPYC).", "Our DFT code, DD-RSH-CAM's screened stand-in single point with band energies (22 atoms, 75 k-points, bands at 4 k-points): 86 s on 16 vCPUs (AMD EPYC).", "Our DFT code, r²SCAN single point (22 atoms, 75 k-points): 12 s on 4 vCPUs (AMD EPYC).", "Our DFT code, HSE06 single point with band energies (22 atoms, 75 k-points, bands at 4 k-points): 1.8 min on 16 vCPUs (AMD EPYC).", "Our DFT code, r²SCAN single point with band energies (22 atoms, 75 k-points, bands at 4 k-points): 11 s on 4 vCPUs (AMD EPYC).", "Our DFT code, r²SCAN DFPT Γ-point phonons, permittivity and Born charges with their ground state (22 atoms, 75 k-points, further k-points of its own for the field's response): 39 s on 16 vCPUs (AMD EPYC).", "pydefect, finite-size charge corrections, 11 runs: 2 to 3 s each on 4 vCPUs (AMD EPYC), summing to 25 s.", "Its runs, timed or not, include those on the perfect crystal, and the semilocal search for the defect's structures."]}}